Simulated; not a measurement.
{"formula": "Li3Ga(BO3)2", "space_group": "P-1", "property": "electronic permittivity and Born charges", "method": {"name": "HSE06 perturbation theory, with the ions held, on the structure from r²SCAN", "program": "dft", "known_error": "In our tests of HSE06 on 19 crystals without moments, the electronic permittivity was typically 2% from the measured one, and at worst 35% too low."}, "notes": ["The indices and the reflectance, at normal incidence, hold well below the gap and above the vibrations, and the polarisability is by Clausius and Mossotti's relation. A single permittivity is a mean over directions, and the single index and the reflectance follow from the mean electronic permittivity. The principal indices are listed lowest first, and the birefringence is their spread.", "Tensors have x along a and y in the plane of a and b, and a Born tensor is that of the atom at its site's listed position, with a row for each direction of the field. An element's sites are numbered in the structure's order.", "The structure's stability wasn't tested in HSE06.", "The remaining notes are on the crystal's structure and ground state.", "The gap in r²SCAN is typically 20 to 30% too narrow, by our tests."], "caution": "The crystal's structure or ground state is in some doubt; see the notes after the results.", "structure": {"cell": {"a": 4.924, "b": 6.202, "c": 7.895, "alpha": 74.67, "beta": 90.84, "gamma": 90.46}, "sites": [["Li", "2i", 0.1761, 0.5335, 0.26], ["Li", "2i", 0.1659, 0.2425, 0.6085], ["Li", "2i", 0.3223, 0.4021, 0.9259], ["Ga", "2i", 0.3541, 0.0512, 0.2688], ["B", "2i", 0.1613, 0.8248, 0.9105], ["B", "2i", 0.3408, 0.6742, 0.5703], ["O", "2i", 0.1217, 0.1737, 0.0902], ["O", "2i", 0.2063, 0.5111, 0.6832], ["O", "2i", 0.2236, 0.7833, 0.4078], ["O", "2i", 0.2995, 0.6684, 0.0305], ["O", "2i", 0.2895, 0.9857, 0.778], ["O", "2i", 0.3894, 0.2661, 0.3985]], "relaxed_in": "r²SCAN", "starting_structure": "a calculated one from the Materials Project"}, "values": {"electronic_permittivity": 2.6, "refractive_index": 1.61, "principal_refractive_indices": [1.562, 1.636, 1.64], "birefringence": 0.078, "reflectance_below_the_gap": 0.055, "electronic_polarisability_Å3_per_formula_unit": 9.66, "electronic_permittivity_tensor": [[2.67, 0.04, 0.04], [0.04, 2.52, -0.11], [0.04, -0.11, 2.61]], "born_charges_e": [{"site": "Li1", "mean": 1.09, "tensor": [[1.07, 0, 0.06], [0.03, 1.1, -0.01], [-0.08, 0.01, 1.09]]}, {"site": "Li2", "mean": 1.03, "tensor": [[1.09, -0.01, 0], [-0.02, 1.08, -0.01], [-0.01, -0.07, 0.93]]}, {"site": "Li3", "mean": 1.04, "tensor": [[1.0, -0.03, -0.06], [-0.05, 1.07, -0.08], [0.04, -0.13, 1.07]]}, {"site": "Ga", "mean": 2.74, "tensor": [[2.87, 0.12, 0.31], [0.2, 2.63, -0.07], [-0.02, -0.09, 2.74]]}, {"site": "B1", "mean": 2.14, "tensor": [[2.92, 0.11, -0.35], [-0.21, 1.42, -0.68], [0.26, -0.81, 2.07]]}, {"site": "B2", "mean": 2.01, "tensor": [[2.16, 0.59, 0.11], [0.66, 1.5, -0.74], [0.45, -0.53, 2.38]]}, {"site": "O1", "mean": -1.73, "tensor": [[-2.66, 0.02, -0.21], [0.07, -1.12, 0.09], [-0.36, 0.13, -1.4]]}, {"site": "O2", "mean": -1.66, "tensor": [[-1.55, -0.36, 0.28], [-0.41, -1.7, 0.41], [0.25, 0.36, -1.73]]}, {"site": "O3", "mean": -1.68, "tensor": [[-1.41, -0.14, -0.29], [-0.1, -1.48, 0.56], [-0.37, 0.5, -2.14]]}, {"site": "O4", "mean": -1.68, "tensor": [[-1.66, 0.27, -0.22], [0.29, -1.51, 0.39], [-0.37, 0.5, -1.86]]}, {"site": "O5", "mean": -1.66, "tensor": [[-1.89, -0.26, 0.59], [-0.07, -1.35, 0.36], [0.47, 0.41, -1.73]]}, {"site": "O6", "mean": -1.67, "tensor": [[-1.94, -0.32, -0.22], [-0.39, -1.63, -0.23], [-0.27, -0.28, -1.42]]}]}, "ground_state": {"method": "r²SCAN", "program": "dft", "energy_above_hull_meV_per_atom": 14, "magnetic_order": "none"}, "notes_on_the_results": {"notes": ["The remaining notes are on the crystal's structure and ground state.", "The crystal's relaxation moved far from the starting structure."]}, "run_times": {"this_property": ["HSE06 single point (24 atoms, 18 k-points): 19 s on 16 vCPUs (Intel Xeon).", "HSE06 DFPT permittivity and Born charges with their ground state (24 atoms, 18 k-points, further k-points of its own for the field's response): 1.7 min on 16 vCPUs (Intel Xeon).", "Together these used 33 vCPU-minutes."]}}